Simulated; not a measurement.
{"property": "binding of a point defect to a dislocation", "host": "ZnTe", "host_structure": "zinc-blende", "dislocation": "perfect screw dislocation", "burgers_vector": "1/2⟨110⟩, 4.32 Å long", "line": "⟨110⟩", "form": "another bonding, which relaxed from the start 'glide set, reconstructed with a double period'", "defect": "Sn in place of Zn", "series": ["Substitutes for Zn, and its vacancy, at the perfect screw dislocation (glide set) in ZnTe, by defect", "Sn in place of Zn at the dislocations of ZnTe, by dislocation"], "definition": "The defect's energy in the perfect crystal less that at its best place found at the core, each over the same cell without it, so that a positive value means attraction. The defect is defined by the atoms added and removed, and may take any shape. The main value has the Fermi level at the middle of each method's own gap, and on each side the charge that HSE06 makes stable there, among those found. The cores' own bands keep their filling.", "cell": "A periodic cell of 576 atoms, 17.3 Å long along the line, has two straight dislocations of opposite sign. Each lies 21 Å from the nearest other, and the cell was strained to cancel its mean stress, except along the line. They were begun undissociated, and the cell is too small for widely split partials. One dislocation takes the defect.", "method": "Plane-wave PAW DFT in our DFT code, at 0 K, with no vibrations or spin–orbit coupling. Every run has a cutoff of 330 eV (the middle of its fade, and below the program's default for many elements), with our DFT code's larger frozen core for Te, and Gaussian smearing of 0.01 eV. r²SCAN relaxed the structures, at its own lattice. The values in HSE06 and a dielectric-dependent r²SCAN hybrid (12.7% exact exchange, which is 1/ε∞ in r²SCAN) are single points on those. Each supercell's energy follows our DFT code's search for lower electronic states, magnetic ones included. The reference is a perfect supercell of 576 atoms with the same length along the line. Forces are under 0.02 eV/Å, at the k-point (¼, ¼, ¼). Charged cells have Kumagai and Oba's correction, with r²SCAN's static permittivity (a mean of 10.5), and the two cells are aligned by the potential at the atoms farthest from the cores. A charge counts only where our own test finds its carriers bound to the defect, and not spread through the cell or along a core. A carrier that only a hybrid's own relaxation would trap is missed.", "search": "At the core the learned potential PET-MAD made 56 relaxations, from unlike sites and from random leaps. At each charge of the main search another learned potential relaxed 36 starts. DFT relaxed 27 structures: the lowest of those and some sites picked for their strain or bonding, and at other charges its own lowest and some with a bond opened. The perfect crystal was searched likewise, with 11 in DFT.", "known_errors": "This kind of calculation missed its small check against measurements. In Si, r²SCAN binds neutral O 44% and neutral B 90% more strongly than measured, and neutral Au 53% more weakly, though measurements average over sites. A weaker check of sites, mostly against images of nitride alloys, passed with 9 of 10: in eight cases in GaN, AlN and diamond (four from one experiment) r²SCAN puts the solute on the observed side of the core, as its size alone would, and in GaN it picks the dislocation that gathers more Al, but not the one that gathers more Mg. Binding energies in other hosts, and the charge levels, are unchecked. In 15 repeats, a cell with 1.8 times the atoms changed r²SCAN's binding by 0.025 eV (3%) on average, and by up to 0.08 eV (20%) for a charged dopant in GaAs. In 5, a longer line changed it by 0.016 eV (1%) on average. In 29 random cases, two searches from different seeds, one twice as wide and neither with exchanges of atoms, gave main values within 0.05 eV in 25. For a vacancy and an interstitial in SiC they differed by 0.6 and 0.7 eV (19 and 66%). In 6 cases the energy at some charge differed by over 0.1 eV, so the other charges and the levels are less sure. On 67 bindings in 14 semiconductors, r²SCAN in VASP differed by 0.024 eV (2%) on average, and at most by 0.18 eV (43%), for Cu in InP. That leaves out five in which VASP ended in another spin state, and those in which it gave no value. In 58 tests of r²SCAN, PBEsol and RPBE on small cells, these settings gave forces within 0.5% of those at 600 eV with the default cores.", "charge": {"at_the_core": 0, "in_the_perfect_crystal": 0}, "binding_energy_eV": {"r²SCAN": 1.54, "HSE06": 1.56, "dielectric-dependent r²SCAN hybrid": 1.58}, "agreement": "All find attraction. They span 0.04 eV, or 3% of their mean size.", "by_charge": {"+2": {"r²SCAN at the core": "4 Te at 2.76–2.85 Å, 0.0 μB, but not stable while the clean core is neutral, so the core itself may hold these carriers", "r²SCAN in the perfect crystal": "4 Te at 2.79–2.80 Å, 0.0 μB"}, "+1": {"r²SCAN at the core": "1 Zn + 3 Te at 2.73–2.92 Å, 1.0 μB", "r²SCAN in the perfect crystal": "4 Te at 2.91 Å, 1.0 μB", "binding_eV": {"r²SCAN": 1.07, "HSE06": 1.03}}, "0": {"r²SCAN at the core": "4 Te + 1 Zn at 2.82–3.42 Å, 0.0 μB", "r²SCAN in the perfect crystal": "4 Te at 3.00–3.02 Å, 0.0 μB", "binding_eV": {"r²SCAN": 1.54, "HSE06": 1.56}}, "−1": {"r²SCAN at the core": "1 Zn + 2 Te at 2.60–2.86 Å, 1.0 μB, but not stable while the clean core is neutral, so the core itself may hold these carriers", "r²SCAN in the perfect crystal": "not calculated"}, "−2": {"r²SCAN at the core": "2 Zn + 4 Te at 2.83–3.47 Å, 0.0 μB, but not stable while the clean core is neutral, so the core itself may hold these carriers", "r²SCAN in the perfect crystal": "leaves electrons in a band"}}, "charge_levels": {"about": "Transitions between the charges that count, in eV above the perfect crystal's valence edge, so with no shallow, hydrogen-like ones. HSE06 has only the charges that r²SCAN makes stable, or nearly so, in or near its gap, at the core or in the crystal. The core's are given only within the window in which the clean core stays neutral, as judged by the clean array's bands and by opening or forming a bond to trap two carriers, with like trials of one. Here it's narrowed by a deeper trap, which separate runs found by relaxing a guest's charged form without the guest.", "r²SCAN": {"crystal's_gap": 1.8, "in_the_perfect_crystal": {"+2/+1": 0.4, "+1/0": 0.8}, "window": [0.12, 1.45], "at_the_core": {"+1/0": 0.32}, "binding_eV_with_the_Fermi_level_at_the_window's_ends": [0.79, 1.54]}, "HSE06": {"crystal's_gap": 2.24, "in_the_perfect_crystal": {"+2/+1": 0.72, "+1/0": 1.05}, "window": [0.3, 1.84], "at_the_core": {"+1/0": 0.52}, "binding_eV_with_the_Fermi_level_at_the_window's_ends": [0.63, 1.56]}}, "by_place": {"about": "r²SCAN's binding at each unlike place that it relaxed, with the charge 0 there and in the perfect crystal.", "columns": ["x from the core's middle (Å)", "y", "the clean site's volume (% over the crystal's)", "nearest atoms", "binding (eV)"], "rows": [[-1.0, 0.5, 12.7, "4 Te + 1 Zn at 2.82–3.42 Å", 1.54], [-1.1, 0.4, 12.7, "1 Zn + 3 Te at 2.68–2.95 Å", 1.4], [2.6, -0.1, 0.4, "5 Te at 2.86–3.29 Å", 1.2], [-4.6, 0.5, -1.4, "4 Te + 1 Zn at 2.90–3.62 Å", 0.84], [-1.9, 3.9, -1.7, "4 Te + 1 Zn at 2.97–3.69 Å", 0.35], [10.5, -10.4, 0.2, "4 Te at 2.98–3.03 Å", 0.05, "between the dislocations"]]}, "structures_in_r²SCAN": {"about": "Of the main states. Atoms are given in Å from the guest, with z along the line, and at the core y normal to {111}. The crystal's nearest neighbours are 2.65 Å apart. A Löwdin charge depends on its basis, and suits only a comparison of the two places.", "clean_core": {"period_ang": 4.32, "in_8.65_ang_of_line": {"rings_of_3_4_5_or_7_atoms": {}, "atoms_without_their_four_usual_neighbours": {"Te bonded to 3 Zn": 2, "Zn bonded to 3 Te": 2}}, "shortest_and_longest_bonds_ang": {"Zn–Te": [2.5, 2.8]}, "least_and_greatest_bond_angle_deg": [86, 134]}, "at_the_core": {"ang_from_the_core's_middle": 1.1, "clean_site's_Voronoi_volume_percent_over_the_crystal's": 12.7, "clean_site's_neighbours": {"Te": 3}, "electron's_potential_energy_at_the_clean_site_over_the_far_atoms'_eV": -0.14, "nearest_atoms": "4 Te + 1 Zn at 2.82–3.42 Å", "ang_off_its_site": 1.11, "host_atoms_that_moved_over_0.3_bonds": 0, "Lowdin_charge_e": 0.02, "moment_added_to_the_cell_muB": 0.0, "atoms": ["Sn 0.00 0.00 0.00", "Te 1.67 -1.18 -1.94", "Te -2.54 -1.21 -0.77", "Te -0.01 2.55 -1.55", "Zn -0.18 0.05 3.03", "Te 1.89 -1.31 2.53", "Zn -1.25 3.44 0.66", "Te 0.03 2.62 2.83", "Zn -3.73 -0.24 1.35", "Zn 3.94 -0.44 -0.82", "Te 3.82 2.23 -0.06", "Zn -2.24 -3.84 -0.22", "Te -2.42 -1.11 3.58", "Zn 1.64 -3.79 -1.75", "Te -3.70 2.42 0.97", "Zn 2.55 3.23 -2.09", "Zn 2.61 3.23 2.21"]}, "in_the_perfect_crystal": {"nearest_atoms": "4 Te at 3.00–3.02 Å", "ang_off_its_site": 0.07, "host_atoms_that_moved_over_0.3_bonds": 0, "Lowdin_charge_e": 0.15, "moment_added_to_the_cell_muB": 0.0, "relaxation_volume_from_the_cell's_pressure_ang3": 28.8, "atoms": ["Sn 0.00 0.00 0.00", "Te 1.47 -1.04 -2.41", "Te 1.47 -1.04 2.41", "Te -2.82 -1.07 0.00", "Te 0.07 3.02 0.00", "Zn -1.23 3.58 2.21", "Zn 0.05 -0.04 4.39", "Zn -3.79 -0.04 2.21", "Zn -3.79 -0.04 -2.22", "Zn -1.23 3.58 -2.22", "Zn 0.05 -0.04 -4.39", "Zn 2.63 3.59 0.00", "Zn -2.51 -3.68 0.00", "Zn 3.89 -0.04 2.20", "Zn 3.89 -0.04 -2.20", "Zn 1.33 -3.66 2.20", "Zn 1.33 -3.66 -2.20"]}}, "run_times": ["r²SCAN relaxation of the host alone in the dipole's cell, with a search for lower electronic states, in our DFT code (576 atoms): 56 s on one H100.", "a search of a defect's sites and shapes, with the learned potential PET-MAD, 2 runs (576 atoms): 259 to 267 s each on 16 vCPUs (AMD EPYC 9755).", "r²SCAN relaxation of the defect in the dipole's cell, with a search for lower electronic states, in our DFT code, 27 runs (576 atoms): 56 to 235 s each on one H100.", "relaxations with a learned potential, and not DFT, 9 runs (576 atoms): 4 to 9 s each on one shared H100.", "r²SCAN relaxation of the host after the guest has left, in the dipole's cell, with a search for lower electronic states, in our DFT code, 8 runs (576 atoms): 58 to 75 s each on one H100.", "HSE06 single point of the defect in the dipole's cell, with a search for lower electronic states, in our DFT code, 5 runs (576 atoms): 131 to 138 s each on one H100.", "HSE06 single point of the host alone in the dipole's cell, with a search for lower electronic states, in our DFT code (576 atoms): 124 s on one H100.", "r²SCAN relaxation of carriers that the clean core traps, in the dipole's cell, with a search for lower electronic states, in our DFT code, 8 runs (576 atoms): 65 to 171 s each on one H100.", "HSE06 single point of carriers that the clean core traps, in the dipole's cell, with a search for lower electronic states, in our DFT code (576 atoms): 128 s on one H100.", "dielectric-dependent r²SCAN hybrid single point of the defect in the dipole's cell, with a search for lower electronic states, in our DFT code (576 atoms): 192 s on one H100.", "dielectric-dependent r²SCAN hybrid single point of the host alone in the dipole's cell, with a search for lower electronic states, in our DFT code (576 atoms): 191 s on one H100.", "r²SCAN relaxation of the host alone in the perfect supercell, with a search for lower electronic states, in our DFT code (576 atoms): 49 s on one H100.", "r²SCAN relaxation of the defect in the perfect supercell, with a search for lower electronic states, in our DFT code, 11 runs (576 atoms): 56 to 194 s each on one H100.", "HSE06 single point of the defect in the perfect supercell, with a search for lower electronic states, in our DFT code, 3 runs (576 atoms): 128 to 132 s each on one H100.", "HSE06 single point of the host alone in the perfect supercell, with a search for lower electronic states, in our DFT code (576 atoms): 127 s on one H100.", "dielectric-dependent r²SCAN hybrid single point of the defect in the perfect supercell, with a search for lower electronic states, in our DFT code (576 atoms): 183 s on one H100.", "dielectric-dependent r²SCAN hybrid single point of the host alone in the perfect supercell, with a search for lower electronic states, in our DFT code (576 atoms): 191 s on one H100."]}